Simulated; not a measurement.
{"formula": "CsUNpO6", "space_group": "Imma", "property": "relaxed structure and formation energy", "method": {"name": "r²SCAN", "program": "dft", "known_error": "On compounds of Pa to Cm in our tests, with or without rVV10, it missed over 50 measured formation enthalpies by 0.07 to 0.08 eV per atom and 147 volumes by 2.2% on average."}, "notes": ["A learned potential took the relaxation's first steps, and DFT finished it. No distortion of lower symmetry was looked for, except any that an order of spins or orbitals brings, so the crystal may be unstable against one.", "The values with spin–orbit coupling rest on a further run, with no atom moved and the spins started along c. All the others leave it out. With Pa to Cm we haven't tested the coupling's effect on the formation energy against measurement, and it can differ much between functionals and between programs.", "The hull is built from a list of measured and predicted phases of these elements, in the same method. Most of those were relaxed by a learned potential and then loosely by DFT, which in a few left the potential's cell as it was.", "In our tests the cohesive energies of Th to Cm missed by up to 1 eV per atom.", "A label such as O1 counts that element's sites, in the structure's order.", "The formation energy is relative to bcc Cs, α-U, α-Np and O₂ molecules.", "Our list of phases has no other structure of this formula, so none was compared.", "A partly filled 5f shell has several states in r²SCAN, and a calculation can end in one that is up to 0.1 eV per atom above the lowest, with another gap and another ranking of the magnetic orders.", "The moments on neptunium are the spins alone, without the orbital moment, which opposes the spin and is usually as large or larger. The real moments on neptunium, and their order, may be quite different, or they may vanish.", "Uranium and neptunium have no stable isotopes, so this crystal is radioactive.", "Its two gaps alone don't show whether spin–orbit coupling has inverted the bands.", "With spin–orbit coupling a gap in r²SCAN is usually too narrow, unless the bands are inverted, so it needn't be nearer the real one than the gap without.", "r²SCAN can choose the wrong magnetic order, or give one to a crystal that really has none."], "structure": {"cell": {"a": 7.785, "b": 7.949, "c": 11.241}, "sites": [["Cs", "4e", 0, 0.25, 0.6204], ["U", "4a", 0, 0, 0], ["Np", "4c", 0.25, 0.25, 0.25], ["O", "4e", 0, 0.25, 0.3181], ["O", "4e", 0, 0.25, 0.9359], ["O", "16j", 0.1885, 0.0578, 0.122]], "relaxed_in": "r²SCAN", "before_relaxation": {"source": "a calculated one from the Alexandria database", "space_group": "Imma", "cell": {"a": 7.898, "b": 7.961, "c": 11.223}, "sites": [["Cs", "4e", 0, 0.25, 0.6231], ["U", "4a", 0, 0, 0], ["Np", "4c", 0.25, 0.25, 0.25], ["O", "4e", 0, 0.25, 0.314], ["O", "4e", 0, 0.25, 0.9344], ["O", "16j", 0.1898, 0.0596, 0.1238]]}}, "values": {"formation_energy_eV_per_atom": -3.126, "energy_above_hull_meV_per_atom": 22, "cohesive_energy_eV_per_atom": 6.19, "band_gap_eV": 0.72, "gap_is_direct": false, "least_direct_gap_eV": 0.73, "density_g_per_cm3": 6.72, "volume_Å3_per_atom": 19.32, "magnetic_order": "antiferromagnetic", "kind_of_order_is_decided_in_this_method": true, "net_moment_μB_per_formula_unit": 0.0, "formation_energy_with_spin_orbit_eV_per_atom": -3.172, "band_gap_with_spin_orbit_eV": 0.44, "dimensions_of_bonding": 3, "is_polar": false, "nearest_neighbours_Å": {"U–O": 2.06, "Np–O": 2.09, "Cs–O": 3.4}, "neighbours": {"Cs": "18 O at 3.40 to 4.07 Å", "U": "6 O (4 at 2.06 and 2 at 2.11 Å) [UO₆ octahedron]", "Np": "6 O (2 at 2.09 and 4 at 2.15 Å) [NpO₆ octahedron]", "O1": "2 Np at 2.09 Å (137° apart) and 1 Cs at 3.40 Å", "O2": "2 U at 2.11 Å (140° apart) and 3 Cs (1 at 3.55 and 2 at 3.94 Å)", "O3": "1 U at 2.06 Å, 1 Np at 2.15 Å and 3 Cs (1 at 3.44, 1 at 3.95 and 1 at 4.07 Å)"}, "shortest_distances_of_other_pairs_Å": {"Np–Np": 3.89, "U–Np": 3.95, "U–U": 3.97}, "lowest_mixture_of_other_formulas": [{"formula": "Cs4U5O17", "space_group": "Pbcn", "share_of_atoms": 0.578, "formation_energy_eV_per_atom": -3.082}, {"formula": "Np2O5", "space_group": "C2/c", "share_of_atoms": 0.233, "formation_energy_eV_per_atom": -3.315, "structure_is_from": "the Materials Project"}, {"formula": "Cs2Np2O7", "space_group": "Pbam", "share_of_atoms": 0.122, "formation_energy_eV_per_atom": -2.848, "structure_is_by_analogy": true}, {"formula": "NpO2", "space_group": "Fm-3m", "share_of_atoms": 0.067, "formation_energy_eV_per_atom": -3.689, "structure_is_from": "the Materials Project"}], "energy_above_that_mixture_meV_per_atom": 22}, "notes_on_the_results": {"notes": ["Through its 6 O, U shares corners with 2 U (U–O–U 140°) and 4 Np. Through its 6 O, Np shares corners with 4 U and 2 Np (Np–O–Np 137°). That count leaves out Cs.", "The band gap is indirect, from the zone-boundary point k = (0.5, 0, 0.5) to Γ. The least direct gap lies at the zone-boundary point k = (0.5, 0, 0.5). r²SCAN puts the filled 5f levels of neptunium too high and the empty ones too low, so the real gap may be much wider than r²SCAN's, as it was by 1.5 to 2 eV in our tests of three dioxides. Here k is in the reciprocal axes of the conventional cell.", "A run with spin–orbit coupling can settle in several states, so it was started both afresh and from the saved density of a run without the coupling. The start from the density gives the values with the coupling, since it ended 84 meV per Np atom below the fresh start, which had a gap of 0.12 eV. These starts can't rule out a still lower state. Each run that read the density was on the DFT code, and its time includes a repeat of the run that saved it."]}, "run_times": {"relaxation_and_ground_state": ["The learned potential PET-OMat, first guess at the structure, which DFT may not use (18 atoms): 15 s on 4 vCPUs (AMD EPYC).", "r²SCAN single point, 3 runs (18 atoms): from 35 s (72 k-points, light settings) to 1.7 min (4×4×4 k-mesh, spin-polarised, light settings) on 4 vCPUs (Intel Xeon), summing to 3.5 min.", "r²SCAN single point, 17 runs (spin-polarised): from 22 s (36 atoms, 36 k-points, light settings) to 2.5 min (36 atoms, 32 k-points, light settings) on 16 vCPUs, summing to 17 min.", "r²SCAN relaxation (18 atoms, 72 k-points, spin-polarised, 7 steps): 2.2 min on 16 vCPUs (AMD EPYC).", "r²SCAN single point with band energies, 4 runs (18 atoms, spin-polarised): from 32 s (5×5×5 k-mesh, bands at 69 k-points) to 51 s (48 k-points, bands at 17 k-points) on 16 vCPUs, summing to 2.7 min.", "r²SCAN+SOC single point with band energies, 4 runs (18 atoms, 48 k-points): from 2.7 min (bands at 17 k-points) to 15 min (with a search for the band edges over many further k-points) on 16 vCPUs, summing to 25 min.", "Together these used 13 vCPU-hours."]}}